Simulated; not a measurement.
{"formula": "CuAuSe3S", "space_group": "P2_1/m", "property": "orbital make-up of the electronic states", "method": {"name": "r²SCAN, with Löwdin's projections of the states", "program": "our DFT code", "known_error": "In our tests on 61 crystals, our DFT code and VASP agreed within 0.05 eV on a centre and 1 point on a share nine times in ten, but another choice of orbitals often changes a share by 10 to 60% of itself, and typically moves a centre by 0.1 eV, or by 0.3 for an early metal's d and 0.7 for a metal's p."}, "notes": ["Our DFT code projects the states on free atoms' orbitals, made orthogonal by Löwdin's method, and our own script averages over energy, so counts and shares are approximate.", "A shell's centre is the mean energy of the middle 80% of its filled states, over all its element's atoms, and its marks are the means around their 10% and 90% points. Its count includes its share of the bonds, so a formally empty shell has one too.", "Energies are from the valence-band top, and states are counted down to −12 eV, or −17 for Se 4p and S 3p. A shell may have gaps between its marks, so its centre is a mean and needn't be a level. Weight in a distant band can pull a mark far out, and the centre too.", "The shares of the highest filled and the lowest empty state are means over any states that are degenerate with them. Those within 0.3 eV can differ, since a flatter band nearby can outweigh that state.", "The rest of the states lies in shells that aren't named, such as most elements' outer s, or in no orbital, as between the atoms. Most metals' empty p shells aren't projected on, so their neighbours' counts and shares take in part of that weight.", "These states are calculated without spin–orbit coupling, which would split Au 5d and Se 4p.", "The remaining notes are on the crystal's structure and ground state.", "r²SCAN puts Cu's and Ag's filled d levels too high, so such a compound's gap is typically 0.6 to 1.1 eV too narrow, and can close."], "structure": {"cell": {"a": 4.403, "b": 7.392, "c": 8.01, "beta": 91.3}, "sites": [["Cu", "2e", 0.4848, 0.25, 0.3304], ["Au", "2a", 0, 0, 0], ["Se", "2e", 0.5626, 0.25, 0.6335], ["Se", "4f", 0.1092, 0.0027, 0.3067], ["S", "2e", 0.6851, 0.25, 0.07]], "relaxed_in": "r²SCAN", "starting_structure": "a calculated one, made by putting other elements into a structure from the Materials Project or the Crystallography Open Database and relaxing it with the learned potential PET-OMat"}, "values": {"filled_shells": {"Cu 3d": {"electrons_per_atom": 9.7, "centre_eV": -2.24, "lower_mark_eV": -3.6, "upper_mark_eV": -1.0}, "Au 5d": {"electrons_per_atom": 9.2, "centre_eV": -4.92, "lower_mark_eV": -6.7, "upper_mark_eV": -3.1}, "Se 4p": {"electrons_per_atom": 4.2, "centre_eV": -3.86, "lower_mark_eV": -7.2, "upper_mark_eV": -1.0}, "S 3p": {"electrons_per_atom": 4.7, "centre_eV": -3.61, "lower_mark_eV": -6.7, "upper_mark_eV": -1.0}}, "shares_within_0.3_eV_of_the_valence_band_top_percent": {"Se 4p": 50, "Cu 3d": 26, "S 3p": 17, "Au 5d": 2, "the rest": 5}, "shares_within_0.3_eV_of_the_conduction_band_bottom_percent": {"Se 4p": 46, "Au 5d": 19, "S 3p": 16, "Cu 3d": 7, "the rest": 12}, "shares_of_the_highest_filled_state_percent": {"Se 4p": 52, "Cu 3d": 25, "S 3p": 19, "Au 5d": 1, "the rest": 4}, "shares_of_the_lowest_empty_state_percent": {"Se 4p": 42, "Au 5d": 19, "S 3p": 15, "Cu 3d": 11, "the rest": 13}}, "ground_state": {"method": "r²SCAN", "program": "our DFT code", "energy_above_hull_meV_per_atom": 28, "magnetic_order": "none"}, "run_times": {"this_property": ["Our DFT code, r²SCAN single point with density of states (12 atoms, 112 k-points, 728-point k-mesh for the density of states): 44 s on 16 vCPUs (AMD EPYC)."]}}